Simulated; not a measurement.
{"formula": "CaTe", "space_group": "Fm-3m", "property": "relaxed structure and ground state", "method": {"name": "revPBE+D3", "program": "dft", "in_general": "The crystal is relaxed with density functional theory in a plane-wave PAW code, using revPBE+D3, with spin. That is revPBE, a GGA functional, with the D3(BJ) correction for dispersion forces. DFT starts from a learned potential's guess (PET-MAD or PET-OMat) where that lies near the starting structure, and from the starting structure too where the guess goes far. A few collinear magnetic orders are tried wherever a moment survives, and the relaxation keeps the starting symmetry unless such an order lowers it. All this is at 0 K, for perfectly ordered crystals, without zero-point energy, spin–orbit coupling or a Hubbard U.", "caveats": ["Spin–orbit coupling, which is left out, may narrow this gap. In our tests on 257 tellurides, pooled over methods from PBE and r²SCAN to hybrids and G₀W₀, it took 0.2 eV off the gap in the median, and up to 0.6."]}, "structure": {"cell": {"a": 6.265}, "sites": [["Ca", "4a", 0, 0, 0], ["Te", "4b", 0.5, 0.5, 0.5]], "relaxed_in": "revPBE+D3", "starting_structure": "a measured one from the Crystallography Open Database", "before_relaxation": {"space_group": "Fm-3m", "cell": {"a": 6.345}, "sites": [["Ca", "4a", 0, 0, 0], ["Te", "4b", 0.5, 0.5, 0.5]]}}, "values": {"volume_Å3_per_atom": 30.74, "density_g_per_cm3": 4.53, "formation_energy_eV_per_atom": -1.712, "band_gap_eV": 1.45, "least_direct_gap_eV": 2.6, "magnetic_order": "none"}, "measured": ["Measured at an unlisted temperature: a = 6.345 Å (Wyckoff, Crystal Structures, volume 1, 1963; COD 9008608). The relaxed volume is 3.7% smaller."], "notes_on_the_results": {"notes": ["Relaxed CaTe: space group Fm-3m, 2 atoms in the primitive cell, 30.74 Å³ per atom, 4.53 g/cm³", "Neighbours: Ca has 6 Te at 3.13 Å [CaTe₆ octahedron]. Te has 6 Ca at 3.13 Å.", "Formation energy: −1.712 eV per atom, from fcc Ca (space group Fm-3m) and trigonal Te (space group P3_121).", "Magnetism: no moments survive from a start with parallel spins.", "Band gap (revPBE+D3): 1.45 eV, indirect, from Γ to X. The least direct gap is 2.60 eV, at X. Spin–orbit coupling, which is left out, may narrow this gap. In our tests on 257 tellurides, pooled over methods from PBE and r²SCAN to hybrids and G₀W₀, it took 0.2 eV off the gap in the median, and up to 0.6."]}, "run_times": {"this_calculation": ["revPBE+D3 single point, 2 runs (2 atoms): 1 s (5×5×5 k-mesh, spin-polarised) and 1 s (9×9×9 k-mesh) on 4 vCPUs (AMD EPYC).", "revPBE+D3 relaxation (2 atoms, 5×5×5 k-mesh, 4 steps): 2 s on 4 vCPUs (AMD EPYC).", "revPBE+D3 single point with band energies, 2 runs (2 atoms, 5×5×5 k-mesh): 1 s (bands at 46 k-points) and 1 s (bands at 6 k-points) on 4 vCPUs (AMD EPYC).", "s-dftd3, D3 dispersion energies at several volumes (2 atoms): 1 s on 4 vCPUs (AMD EPYC).", "Together these used 28 vCPU-seconds."]}}